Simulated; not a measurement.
{"formula": "La10OSe14", "space_group": "I4_1/acd", "property": "relaxed structure and ground state", "method": {"name": "optB86b-vdW", "program": "VASP 6.6.1", "in_general": "The crystal is relaxed with density functional theory in VASP, a plane-wave PAW code, using optB86b-vdW, a nonlocal van der Waals functional, with spin. DFT starts from a learned potential's guess (PET-MAD or PET-OMat) where that lies near the starting structure, and from the starting structure too where the guess goes far. A few collinear magnetic orders are tried wherever a moment survives, and the relaxation keeps the starting symmetry unless such an order lowers it. All this is at 0 K, for perfectly ordered crystals, without zero-point energy, spin–orbit coupling or a Hubbard U. VASP gives the energies, forces and stresses, and our own optimiser moves the atoms and the cell, with the stress corrected for the finite cutoff."}, "structure": {"origin_choice": 2, "cell": {"a": 15.887, "c": 20.983}, "sites": [["La", "16f", 0.1331, 0.3831, 0.125], ["La", "32g", 0.0044, 0.3794, 0.3101], ["La", "32g", 0.1304, 0.0268, 0.0473], ["O", "8a", 0, 0.25, 0.375], ["Se", "16e", 0.356, 0, 0.25], ["Se", "32g", 0.0216, 0.1189, 0.501], ["Se", "32g", 0.0391, 0.0715, 0.1719], ["Se", "32g", 0.1581, 0.0702, 0.9076]], "relaxed_in": "optB86b-vdW", "starting_structure": "a measured one from the Crystallography Open Database", "before_relaxation": {"space_group": "I4_1/acd", "origin_choice": 2, "cell": {"a": 15.92, "c": 21.065}, "sites": [["La", "16f", 0.1333, 0.3833, 0.125], ["La", "32g", 0.0043, 0.3796, 0.3096], ["La", "32g", 0.13, 0.0269, 0.0472], ["O", "8a", 0, 0.25, 0.375], ["Se", "16e", 0.3552, 0, 0.25], ["Se", "32g", 0.0219, 0.1187, 0.5012], ["Se", "32g", 0.0391, 0.071, 0.1717], ["Se", "32g", 0.1578, 0.0705, 0.9073]]}}, "values": {"volume_Å3_per_atom": 26.48, "density_g_per_cm3": 6.3, "formation_energy_eV_per_atom": -2.214, "band_gap_eV": 1.52, "least_direct_gap_eV": 1.55, "magnetic_order": "none"}, "measured": ["The calculation began from the structure of COD 1508488 (Weber et al., Crystals, 2012, doi:10.3390/cryst2031136)."], "notes_on_the_results": {"notes": ["Relaxed La₁₀OSe₁₄: space group I4_1/acd, 100 atoms in the primitive cell, 26.48 Å³ per atom, 6.30 g/cm³", "Neighbours: La1 has 8 Se at 3.00 to 3.22 Å. La2 has 1 O at 2.47 Å and 7 Se at 2.94 to 3.47 Å [1 more Se at 4.03 Å]. La3 has 8 Se (7 at 2.98 to 3.09 and 1 at 3.56 Å) and 1 La at 3.87 Å [distorted LaSe₈ triangular dodecahedron]. O has 4 La at 2.47 Å. Se1 has 6 La (2 at 3.01, 2 at 3.19 and 2 at 3.22 Å). Se2 has 5 La at 2.94 to 3.47 Å. Se3 has 5 La at 3.00 to 3.15 Å. Se4 has 6 La at 3.04 to 3.56 Å.", "Formation energy: −2.214 eV per atom, from double hcp La (space group P6_3/mmc), O₂ molecules and trigonal Se (space group P3_121).", "Magnetism: no moments survive from a start with parallel spins.", "Band gap (optB86b-vdW): 1.52 eV, indirect, from Γ to a point near k = (0, 0, 0.33). At their nearest, the two edges' k-points lie 0.10 Å⁻¹ apart. The least direct gap is 1.55 eV, at Γ. Here k is in the reciprocal axes of the conventional cell."]}, "run_times": {"this_calculation": ["The learned potential PET-MAD, first guess at the structure, which DFT may not use (100 atoms): 20 s on 4 vCPUs (AMD EPYC).", "VASP, optB86b-vdW single point, 2 runs (100 atoms): 87 min (2×2×2 k-mesh) and 2.1 h (4 k-points, spin-polarised, light settings) on 32 vCPUs (AMD EPYC).", "The learned potential PET-OMat, finite-difference Hessian to precondition DFT's relaxation (100 atoms): 21 s on 4 vCPUs (AMD EPYC).", "VASP, optB86b-vdW relaxation (100 atoms, 4 k-points, 4 steps): 6.1 h on 32 vCPUs (AMD EPYC).", "VASP, optB86b-vdW single point with band energies (100 atoms, 4 k-points, bands at 39 k-points): 8.3 h on 32 vCPUs (AMD EPYC).", "Together these used 578 vCPU-hours."]}}